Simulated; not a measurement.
{"formula": "Na2Ba3(CN2)4", "space_group": "P2_1/c", "property": "orbital make-up of the electronic states", "method": {"name": "r²SCAN, with Löwdin's projections of the states", "program": "our DFT code", "known_error": "In our tests on 61 crystals, our DFT code and VASP agreed within 0.05 eV on a centre and 1 point on a share nine times in ten, but another choice of orbitals often changes a share by 10 to 60% of itself, and typically moves a centre by 0.1 eV, or by 0.3 for an early metal's d and 0.7 for a metal's p."}, "notes": ["Our DFT code projects the states on free atoms' orbitals, made orthogonal by Löwdin's method, and our own script averages over energy, so counts and shares are approximate.", "A shell's centre is the mean energy of the middle 80% of its filled states, over all its element's atoms, and its marks are the means around their 10% and 90% points. Its count includes its share of the bonds, so a formally empty shell has one too.", "What a shell has below the lowest energy that is counted, as in the 2s bands of N, O and F, is left out, so its count can be short.", "Energies are from the valence-band top, and states are counted down to −12 eV, or −17 for Ba 5p. A shell may have gaps between its marks, so its centre is a mean and needn't be a level. Weight in a distant band can pull a mark far out, and the centre too.", "The shares of the highest filled and the lowest empty state are means over any states that are degenerate with them. Those within 0.3 eV can differ, since a flatter band nearby can outweigh that state.", "The rest of the states lies in shells that aren't named, such as most elements' outer s, or in no orbital, as between the atoms. Most metals' empty p shells aren't projected on, so their neighbours' counts and shares take in part of that weight.", "The empty d shell of Ba is projected on for the shares, and not for the counts.", "The d shell of Ba is wide enough to take in part of the neighbours' states, so its weight in the filled states can be too high.", "These states are calculated without spin–orbit coupling, which would split Ba 5p.", "The remaining notes are on the crystal's structure and ground state.", "The gap in r²SCAN is typically 20 to 30% too narrow, by our tests."], "values": {"filled_shells": {"Ba 5p": {"electrons_per_atom": 5.9, "centre_eV": -11.8, "lower_mark_eV": -12.1, "upper_mark_eV": -10.6}, "C 2p": {"electrons_per_atom": 2.0, "centre_eV": -4.75, "lower_mark_eV": -5.4, "upper_mark_eV": -4.1}, "N 2p": {"electrons_per_atom": 4.1, "centre_eV": -2.92, "lower_mark_eV": -5.5, "upper_mark_eV": -0.5}}, "shares_within_0.3_eV_of_the_valence_band_top_percent": {"N 2p": 91, "Ba 5d": 5, "the rest": 3}, "shares_within_0.3_eV_of_the_conduction_band_bottom_percent": {"Ba 5d": 63, "N 2p": 14, "C 2p": 9, "the rest": 14}, "shares_of_the_highest_filled_state_percent": {"N 2p": 92, "Ba 5d": 5, "the rest": 3}, "shares_of_the_lowest_empty_state_percent": {"Ba 5d": 63, "N 2p": 14, "C 2p": 9, "the rest": 14}}, "structure": {"cell": {"a": 6.296, "b": 10.047, "c": 17.782, "beta": 110.41}, "sites": [["Na", "4e", 0.1088, 0.0228, 0.67], ["Na", "4e", 0.3889, 0.5209, 0.831], ["Ba", "4e", 0.106, 0.6277, 0.3567], ["Ba", "4e", 0.2345, 0.1894, 0.4934], ["Ba", "4e", 0.4127, 0.6801, 0.6541], ["C", "2a", 0, 0, 0], ["C", "2b", 0.5, 0, 0], ["C", "4e", 0.0445, 0.222, 0.7996], ["C", "4e", 0.2563, 0.604, 0.0023], ["C", "4e", 0.4399, 0.1745, 0.1912], ["N", "4e", 0.0625, 0.6165, 0.5105], ["N", "4e", 0.0641, 0.6205, 0.7281], ["N", "4e", 0.1498, 0.1739, 0.3241], ["N", "4e", 0.2436, 0.5808, 0.0688], ["N", "4e", 0.2683, 0.6199, 0.9353], ["N", "4e", 0.3319, 0.2238, 0.6625], ["N", "4e", 0.3947, 0.0772, 0.9463], ["N", "4e", 0.4482, 0.5766, 0.276]], "relaxed_in": "r²SCAN", "starting_structure": "a calculated one from the Materials Project"}, "ground_state": {"method": "r²SCAN", "program": "our DFT code", "energy_above_hull_meV_per_atom": 0, "magnetic_order": "none"}, "notes_on_the_results": {"notes": ["The highest energy at which Ba 5p holds most of the states is −11.54 eV, and the next band begins 5.30 eV above that."]}, "run_times": {"this_property": ["Our DFT code, r²SCAN single point with density of states, 2 runs (68 atoms, 36 k-points, 216-point k-mesh for the density of states): 4.2 to 7.1 min each on 16 vCPUs (AMD EPYC).", "Of these, the runs added for the analysis of the shells (methods run: r²SCAN) used 1.9 vCPU-hours.", "Of these, the runs added for the analysis of the band edges (methods run: r²SCAN) used 67 vCPU-minutes.", "A calculation may also rest on runs that weren't added for it."]}}